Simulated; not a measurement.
{"material": "amorphous In₀.₈Mg₀.₂O₁.₄ on GaN", "family": "amorphous insulators on GaN and silicon carbide", "design": {"channel": "GaN", "host": "In", "guest": "Mg", "share": 0.2, "nitrogen": 0}, "what": "one cell of amorphous In₀.₈Mg₀.₂O₁.₄", "formula": "In40Mg10O70", "method": "Quenched from the melt with the learned potential PET-MAD, which also gave the vibrations, and relaxed with its cell in r²SCAN (our DFT code). The gap with vibrations is from one snapshot, so its difference from the gap at rest is noisy. A gap is at Γ. It passes over one filled level for every 20 anions, and up to as many empty ones that are spread over fewer than ten atoms. The optical permittivity is from r²SCAN in VASP.", "check_against_measurements": {"summary": "Barriers for holes were compared with 18 photoemission values from three groups, mostly of simple oxides on GaN. A change of insulator within one group's values was 0.63 eV off, against 1.03 eV for predicting no change, but among the metal oxides alone it was hardly better than predicting no change. Barriers for electrons failed the same check (1.6 eV off, no better than no change), and oxynitrides, the interface's own dipole and the other properties are unchecked.", "properties": {"barrier for holes": {"bar": "missed, with an error in a change of 0.63 eV, where 0.5 was allowed and predicting no change gives 1.03", "least_change_taken_as_resolved": "0.65 eV"}}, "failed": {"barrier for electrons": "an error in a change of 1.63 eV, against a bar of 0.50 and 1.60 for predicting no change"}}, "known_limit": "Against 12 measured cases on GaN and SiC, ten of this method's conduction edges were within about 0.8 eV, as often high as low. MgO's was about 3 eV too low, and that of an oxide of Al and Ti 1.5 eV too high. So a change in the barrier for electrons between insulators was no better than predicting none.", "caveats": ["By our own rule, a cell is partly crystallised if its cations' strongest Bragg peak is over half a perfect crystal's. Glassy ones have 0.15 to 0.4 of it, and some lie between.", "The hybrid's gaps of these glasses can miss those of real films by about 2 eV either way. Silica's is 9.9 eV against a measured 8.9 (Afanas'ev and Stesmans, 2000), and MgO's barriers on GaN are 2.3 eV for holes and 0.1 for electrons, against a measured 1.2 and 2.8 (Supardan and colleagues, 2019)."], "quench_ps": 13.8, "partly_crystallised": false, "density_g_cm3": 6.046, "optical_permittivity_zz": 4.167, "gap_ev": {"r2scan": 1.455, "hse06": 2.407, "dielectric_dependent_pbe0": 3.037, "dielectric_dependent_pbe0_with_vibrations": 2.923}, "cations": {"In": {"anions_around": 5.525, "median_bond_angstrom": 2.176}, "Mg": {"anions_around": 4.5, "median_bond_angstrom": 2.021}}, "largest_force_left_ev_angstrom": 0.013, "structure_from_learned_potential": {"lattice_angstrom": [[11.804, 0.0, 0.0], [0.0, 11.804, 0.0], [0.0, 0.0, 11.804]], "sites_fractional": [["O", 0.2057, 0.3281, 0.499], ["O", 0.1008, 0.7563, 0.6234], ["O", 0.8718, 0.0436, 0.929], ["O", 0.3347, 0.6186, 0.6666], ["O", 0.7382, 0.9136, 0.2056], ["O", 0.1355, 0.2672, 0.9148], ["O", 0.1831, 0.9297, 0.7863], ["In", 0.4165, 0.4902, 0.1076], ["Mg", 0.0944, 0.3925, 0.7942], ["Mg", 0.2304, 0.3113, 0.3309], ["O", 0.6114, 0.5802, 0.6001], ["O", 0.2376, 0.8552, 0.069], ["O", 0.5494, 0.4875, 0.8025], ["O", 0.0351, 0.5017, 0.9132], ["In", 0.9493, 0.5913, 0.5417], ["O", 0.8842, 0.2748, 0.8753], ["In", 0.1795, 0.7491, 0.4675], ["In", 0.3124, 0.2888, 0.8885], ["Mg", 0.2905, 0.0512, 0.7758], ["Mg", 0.1808, 0.5736, 0.9881], ["O", 0.9674, 0.8118, 0.1972], ["In", 0.7044, 0.6071, 0.7579], ["In", 0.5805, 0.3884, 0.6495], ["In", 0.9843, 0.5352, 0.2659], ["In", 0.5411, 0.8958, 0.7906], ["Mg", 0.6445, 0.1174, 0.669], ["In", 0.541, 0.7278, 0.283], ["O", 0.4893, 0.9285, 0.9626], ["O", 0.079, 0.5213, 0.6572], ["In", 0.7202, 0.8405, 0.5607], ["In", 0.3932, 0.5695, 0.8204], ["In", 0.4548, 0.9326, 0.5286], ["O", 0.5831, 0.7108, 0.04], ["O", 0.2725, 0.4233, 0.7787], ["Mg", 0.1265, 0.7787, 0.1805], ["Mg", 0.6734, 0.3325, 0.2032], ["In", 0.2834, 0.7914, 0.7249], ["O", 0.1756, 0.699, 0.8688], ["O", 0.1329, 0.6088, 0.1552], ["O", 0.7882, 0.8308, 0.9907], ["In", 0.4509, 0.6528, 0.5343], ["O", 0.7819, 0.1757, 0.5813], ["In", 0.8852, 0.4153, 0.9918], ["O", 0.2324, 0.7965, 0.3068], ["O", 0.9699, 0.2075, 0.438], ["In", 0.2416, 0.48, 0.5947], ["O", 0.3354, 0.4327, 0.2604], ["O", 0.8733, 0.4848, 0.4121], ["O", 0.9754, 0.2831, 0.0828], ["In", 0.6333, 0.8819, 0.0667], ["In", 0.2617, 0.5996, 0.2795], ["O", 0.4883, 0.8621, 0.188], ["In", 0.6998, 0.5647, 0.4303], ["In", 0.8389, 0.296, 0.7078], ["O", 0.3154, 0.1097, 0.9328], ["O", 0.5853, 0.1916, 0.241], ["O", 0.2725, 0.4134, 0.026], ["O", 0.6494, 0.3984, 0.3711], ["In", 0.8332, 0.8035, 0.3136], ["O", 0.256, 0.1791, 0.6794], ["O", 0.6727, 0.2743, 0.7908], ["In", 0.0017, 0.1597, 0.9475], ["In", 0.0248, 0.646, 0.7901], ["O", 0.0718, 0.0025, 0.0116], ["O", 0.9785, 0.8218, 0.8393], ["O", 0.8002, 0.9396, 0.424], ["O", 0.0114, 0.2944, 0.6886], ["In", 0.981, 0.2174, 0.2558], ["In", 0.803, 0.3148, 0.4473], ["O", 0.9045, 0.0711, 0.1928], ["O", 0.4266, 0.7533, 0.8297], ["O", 0.6705, 0.027, 0.8134], ["O", 0.7109, 0.6697, 0.2645], ["O", 0.4003, 0.9559, 0.7031], ["In", 0.4772, 0.1027, 0.0255], ["O", 0.5287, 0.221, 0.6151], ["O", 0.6075, 0.9673, 0.6058], ["In", 0.7346, 0.1584, 0.9252], ["O", 0.0396, 0.6501, 0.3957], ["In", 0.4056, 0.7718, 0.0294], ["O", 0.4233, 0.4209, 0.5568], ["O", 0.8627, 0.5206, 0.1366], ["In", 0.0356, 0.9065, 0.6869], ["O", 0.0596, 0.0331, 0.5668], ["O", 0.733, 0.3018, 0.0409], ["O", 0.682, 0.7845, 0.7453], ["Mg", 0.1288, 0.8575, 0.9258], ["O", 0.748, 0.525, 0.9195], ["In", 0.9027, 0.9336, 0.0839], ["O", 0.8729, 0.6189, 0.7019], ["O", 0.1659, 0.188, 0.2027], ["In", 0.7117, 0.6051, 0.0879], ["O", 0.5883, 0.4615, 0.1119], ["In", 0.1412, 0.3351, 0.0988], ["O", 0.8073, 0.7066, 0.4759], ["O", 0.3329, 0.8019, 0.5477], ["O", 0.5165, 0.5803, 0.3847], ["O", 0.4747, 0.2765, 0.9635], ["O", 0.7544, 0.4061, 0.5991], ["O", 0.4022, 0.6527, 0.1899], ["O", 0.3521, 0.6031, 0.9844], ["In", 0.8096, 0.8975, 0.8272], ["In", 0.4721, 0.4065, 0.3801], ["In", 0.8916, 0.0545, 0.513], ["In", 0.2216, 0.052, 0.0834], ["O", 0.395, 0.0067, 0.3903], ["In", 0.3668, 0.2404, 0.5596], ["O", 0.3835, 0.2512, 0.383], ["O", 0.5574, 0.7887, 0.4608], ["Mg", 0.3507, 0.914, 0.262], ["O", 0.8058, 0.2564, 0.2817], ["O", 0.6501, 0.0685, 0.0558], ["Mg", 0.4489, 0.1292, 0.2998], ["In", 0.1022, 0.2052, 0.5749], ["In", 0.6167, 0.3857, 0.9358], ["O", 0.2737, 0.5919, 0.4525], ["O", 0.373, 0.0623, 0.1658], ["In", 0.729, 0.0918, 0.2263], ["O", 0.8604, 0.9309, 0.655], ["O", 0.0846, 0.3867, 0.2665]]}, "structure_after_r2scan": {"lattice_angstrom": [[11.871, -0.261, 0.129], [-0.261, 11.784, 0.112], [0.129, 0.112, 11.702]], "sites_fractional": [["O", 0.212, 0.3256, 0.5001], ["O", 0.0693, 0.7491, 0.597], ["O", 0.8681, 0.0366, 0.927], ["O", 0.3404, 0.6157, 0.6705], ["O", 0.7489, 0.9286, 0.1987], ["O", 0.1362, 0.2641, 0.9269], ["O", 0.1798, 0.9219, 0.77], ["In", 0.4167, 0.5012, 0.1125], ["Mg", 0.0957, 0.3855, 0.8037], ["Mg", 0.2361, 0.3034, 0.3307], ["O", 0.616, 0.5758, 0.5958], ["O", 0.2279, 0.85, 0.0568], ["O", 0.5471, 0.4818, 0.8049], ["O", 0.034, 0.5043, 0.9109], ["In", 0.9585, 0.6003, 0.5324], ["O", 0.8906, 0.2748, 0.884], ["In", 0.1875, 0.753, 0.4618], ["In", 0.3145, 0.2734, 0.8809], ["Mg", 0.2905, 0.0435, 0.7743], ["Mg", 0.1611, 0.5972, 0.9851], ["O", 0.9645, 0.8184, 0.1978], ["In", 0.7067, 0.6027, 0.7522], ["In", 0.5843, 0.388, 0.6488], ["In", 0.9789, 0.532, 0.254], ["In", 0.5441, 0.8899, 0.7954], ["Mg", 0.6455, 0.119, 0.6722], ["In", 0.5318, 0.7192, 0.2699], ["O", 0.4852, 0.9192, 0.9694], ["O", 0.0807, 0.5191, 0.6532], ["In", 0.7193, 0.8399, 0.5609], ["In", 0.3909, 0.5575, 0.8254], ["In", 0.4621, 0.9301, 0.5328], ["O", 0.5628, 0.7064, 0.0725], ["O", 0.2704, 0.4169, 0.781], ["Mg", 0.1238, 0.7819, 0.1873], ["Mg", 0.6788, 0.3443, 0.2042], ["In", 0.2926, 0.7876, 0.731], ["O", 0.1711, 0.7053, 0.8553], ["O", 0.1201, 0.6155, 0.1478], ["O", 0.7732, 0.8115, 0.998], ["In", 0.4536, 0.6471, 0.5328], ["O", 0.7861, 0.1787, 0.5838], ["In", 0.8811, 0.4196, 0.9934], ["O", 0.218, 0.8344, 0.309], ["O", 0.9747, 0.2124, 0.4371], ["In", 0.2429, 0.4778, 0.5961], ["O", 0.3415, 0.4311, 0.2652], ["O", 0.8756, 0.4902, 0.4067], ["O", 0.9853, 0.3164, 0.0965], ["In", 0.6251, 0.8844, 0.0773], ["In", 0.2308, 0.5683, 0.2862], ["O", 0.4948, 0.8754, 0.2108], ["In", 0.7045, 0.5706, 0.4233], ["In", 0.8459, 0.2996, 0.7107], ["O", 0.3081, 0.0954, 0.9335], ["O", 0.5917, 0.1989, 0.2426], ["O", 0.3182, 0.3685, 0.0366], ["O", 0.6535, 0.4016, 0.3717], ["In", 0.8275, 0.8124, 0.3127], ["O", 0.2611, 0.1802, 0.6887], ["O", 0.6822, 0.2732, 0.7912], ["In", 0.992, 0.1633, 0.9783], ["In", 0.0222, 0.6414, 0.7795], ["O", 0.0687, 0.9998, 0.0108], ["O", 0.9714, 0.8152, 0.8376], ["O", 0.7996, 0.9468, 0.4224], ["O", 0.0163, 0.2876, 0.6945], ["In", 0.9835, 0.2222, 0.2569], ["In", 0.8021, 0.3184, 0.4489], ["O", 0.9064, 0.0996, 0.1488], ["O", 0.4296, 0.7434, 0.8389], ["O", 0.6716, 0.0214, 0.8167], ["O", 0.7103, 0.6792, 0.2597], ["O", 0.4051, 0.9499, 0.7124], ["In", 0.4705, 0.094, 0.0187], ["O", 0.5323, 0.2202, 0.6156], ["O", 0.6123, 0.967, 0.6099], ["In", 0.7355, 0.1564, 0.9236], ["O", 0.0633, 0.6364, 0.3786], ["In", 0.3874, 0.7665, 0.0301], ["O", 0.427, 0.4195, 0.5579], ["O", 0.851, 0.5249, 0.1351], ["In", 0.032, 0.8988, 0.6775], ["O", 0.0595, 0.0345, 0.5631], ["O", 0.7323, 0.302, 0.0431], ["O", 0.6813, 0.779, 0.7472], ["Mg", 0.1209, 0.8611, 0.9184], ["O", 0.7465, 0.5297, 0.9177], ["In", 0.8988, 0.9313, 0.0799], ["O", 0.8732, 0.6118, 0.6943], ["O", 0.1597, 0.1898, 0.2049], ["In", 0.7171, 0.6248, 0.0759], ["O", 0.585, 0.4631, 0.1072], ["In", 0.1586, 0.3426, 0.0962], ["O", 0.8142, 0.7115, 0.4721], ["O", 0.3301, 0.8037, 0.5526], ["O", 0.5224, 0.5803, 0.3805], ["O", 0.4861, 0.2499, 0.9287], ["O", 0.7605, 0.407, 0.601], ["O", 0.371, 0.6584, 0.1971], ["O", 0.3287, 0.5922, 0.9867], ["In", 0.8078, 0.8916, 0.8295], ["In", 0.4765, 0.4069, 0.3785], ["In", 0.8914, 0.0588, 0.5164], ["In", 0.2161, 0.0459, 0.0893], ["O", 0.3989, 0.0182, 0.4057], ["In", 0.3717, 0.2368, 0.5601], ["O", 0.3865, 0.2502, 0.3832], ["O", 0.5586, 0.7873, 0.4686], ["Mg", 0.3552, 0.924, 0.2784], ["O", 0.8108, 0.2598, 0.2833], ["O", 0.6421, 0.0687, 0.055], ["Mg", 0.4541, 0.1337, 0.2995], ["In", 0.1058, 0.2038, 0.579], ["In", 0.6134, 0.3808, 0.9399], ["O", 0.281, 0.5958, 0.4535], ["O", 0.3681, 0.0639, 0.1696], ["In", 0.7311, 0.106, 0.2124], ["O", 0.8591, 0.9292, 0.6546], ["O", 0.112, 0.4097, 0.2676]]}, "run_times": ["r²SCAN and HSE06 on the channel's crystal in our DFT code (4 atoms): 11 s on 16 vCPUs (Intel Xeon).", "melt, quench and vibrations of the glass with PET-MAD, 6 runs (120 atoms): 2,416 to 3,695 s each on 4 vCPUs (AMD EPYC).", "r²SCAN relaxation of the glass in our DFT code, 6 runs (120 atoms): 203 to 522 s each on 16 vCPUs (AMD EPYC).", "levels of the glass in our DFT code, once with HSE06 and twice with dielectric-dependent PBE0, 6 runs (120 atoms): 329 to 524 s each on 16 vCPUs (AMD EPYC).", "melt and quench of the insulator on the channel with PET-MAD, 10 runs (297 atoms): 944 to 2,157 s each on 16 vCPUs (AMD EPYC, Intel Xeon).", "r²SCAN relaxation of the stack in our DFT code, 10 runs (387 atoms): 360 to 776 s each on 16 vCPUs (AMD EPYC, Intel Xeon)."]}